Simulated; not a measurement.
{"formula": "CoW2Cl10", "space_group": "Cc", "property": "dielectric response", "method": {"name": "r²SCAN+U+rVV10 (U = 2.3 eV on Co and 3 eV on W) finite displacements for the vibrations and the Born charges, by forces and Berry phases, and HSE06 perturbation theory for the electronic permittivity, at 0 K, in its magnetic order", "program": "dft", "known_error": "In our tests of this method on magnetic insulators in which HSE06 gave a value, most of them with a U, the electronic permittivity was typically 5% from the measured one (12 crystals, whose mean errors reached 10%), and the static one typically 7% (15, many measured at room temperature, whose mean errors reached 21%), but no tested crystal was made of layers or chains or had a moment on a 4d or 5d metal."}, "notes": ["Perturbation theory here doesn't take r²SCAN with spin, so the electronic permittivity is HSE06's, on the same structure.", "The indices and the reflectance, at normal incidence, hold well below the gap and above the vibrations, and the polarisability is by Clausius and Mossotti's relation. A single permittivity is a mean over directions, and the single index and the reflectance follow from the mean electronic permittivity. The principal indices are listed lowest first, and the birefringence is their spread.", "Tensors have x along a and y in the plane of a and b, and a Born tensor is that of the atom at its site's listed position, with a row for each direction of the field. An element's sites are numbered in the structure's order.", "The listed frequencies are harmonic, at Γ and transverse, with each degenerate set given once. Stability away from Γ wasn't calculated.", "The static permittivity is for a cell that keeps its shape, so it leaves out any part from a piezoelectric strain.", "The values leave out spin–orbit coupling.", "The remaining notes are on the crystal's structure and ground state.", "The magnetic orders were compared without spin–orbit coupling, which is strong on W, and can change which is lowest.", "r²SCAN+U+rVV10 can choose the wrong magnetic order, or give one to a crystal that really has none.", "With a U, an order of the d orbitals can distort a crystal far more than it really does."], "caution": "Some of these results are doubtful; see the notes after them.", "values": {"static_permittivity": 7.4, "electronic_permittivity": 5.3, "ionic_permittivity": 2.1, "refractive_index": 2.3, "principal_refractive_indices": [1.887, 2.107, 2.811], "birefringence": 0.925, "reflectance_below_the_gap": 0.156, "electronic_polarisability_Å3_per_formula_unit": 44.6, "static_permittivity_tensor": [[5.95, 0, 0.47], [0, 11.8, 0], [0.47, 0, 4.43]], "electronic_permittivity_tensor": [[4.35, 0, 0.27], [0, 7.9, 0], [0.27, 0, 3.65]], "born_charges_e": [{"site": "Co", "mean": 2.14, "tensor": [[2.4, 0.06, 0.04], [0.06, 2.73, 0.05], [0.07, 0.01, 1.28]]}, {"site": "W1", "mean": 4.95, "tensor": [[5.03, 0, 0.95], [0.01, 5.65, 0.03], [0.92, 0.01, 4.18]]}, {"site": "W2", "mean": 2.4, "tensor": [[2.7, -0.02, 0.14], [-0.03, 2.87, 0.01], [0.12, 0.02, 1.65]]}, {"site": "Cl1", "mean": -0.96, "tensor": [[-0.5, 0.34, 0.31], [0.33, -1.69, -0.64], [0.3, -0.45, -0.69]]}, {"site": "Cl2", "mean": -0.94, "tensor": [[-0.46, -0.15, 0.32], [-0.27, -1.74, 0.35], [0.3, 0.23, -0.63]]}, {"site": "Cl3", "mean": -0.97, "tensor": [[-1.41, -0.39, -0.28], [-0.39, -0.79, 0.2], [-0.24, 0.21, -0.7]]}, {"site": "Cl4", "mean": -0.94, "tensor": [[-1.11, 0.46, -0.02], [0.45, -1.11, -0.36], [-0.04, -0.33, -0.62]]}, {"site": "Cl5", "mean": -0.93, "tensor": [[-1.58, -0.11, -0.91], [0, -0.31, 0.01], [-0.87, -0.05, -0.9]]}, {"site": "Cl6", "mean": -0.93, "tensor": [[-1.59, -0.11, -0.91], [0.01, -0.31, 0.01], [-0.87, -0.05, -0.9]]}, {"site": "Cl7", "mean": -0.97, "tensor": [[-1.15, 0.47, -0.01], [0.44, -1.12, -0.37], [-0.03, -0.33, -0.63]]}, {"site": "Cl8", "mean": -0.96, "tensor": [[-1.36, -0.39, -0.27], [-0.38, -0.78, 0.18], [-0.24, 0.2, -0.73]]}, {"site": "Cl9", "mean": -0.94, "tensor": [[-0.44, -0.13, 0.31], [-0.24, -1.74, 0.36], [0.3, 0.23, -0.63]]}, {"site": "Cl10", "mean": -0.96, "tensor": [[-0.51, 0.37, 0.34], [0.36, -1.67, -0.6], [0.29, -0.43, -0.68]]}], "infrared_active_frequencies_cm-1": [22, 22, 47, 50, 59, 60, 65, 66, 73, 74, 74, 92, 94, 96, 97, 101, 103, 106, 107, 110, 112, 118, 121, 124, 126, 127, 133, 136, 138, 138, 141, 148, 150, 150, 151, 165, 166, 176, 177, 190, 192, 192, 197, 207, 210, 236, 236, 245, 246, 247, 247, 252, 256, 258, 260, 273, 273, 275, 280, 287, 287, 290, 298, 299, 301, 306, 306, 327, 332, 332, 337, 363, 379, 385, 387], "permittivity_that_each_adds": [0.0, 0.0, 0.0, 0.01, 0.0, 0.02, 0.0, 0.01, 0.01, 0.0, 0.0, 0.01, 0.04, 0.0, 0.27, 0.02, 0.0, 0.01, 0.01, 0.22, 0.0, 0.01, 0.02, 0.0, 0.02, 0.0, 0.0, 0.0, 0.11, 0.01, 0.01, 0.02, 0.04, 0.02, 0.0, 0.08, 0.0, 0.0, 0.03, 0.0, 0.0, 0.0, 0.0, 0.13, 0.01, 0.0, 0.0, 0.07, 0.0, 0.15, 0.0, 0.16, 0.01, 0.02, 0.0, 0.0, 0.04, 0.08, 0.0, 0.0, 0.03, 0.05, 0.01, 0.0, 0.0, 0.0, 0.02, 0.06, 0.0, 0.0, 0.05, 0.17, 0.0, 0.0, 0.0], "other_optical_frequencies_cm-1": [], "highest_polar_longitudinal_frequency_cm-1": 387}, "structure": {"cell": {"a": 6.169, "b": 17.815, "c": 11.764, "beta": 101.45}, "sites": [["Co", "4a", 0, 0.0404, 0], ["W", "4a", 0.0034, 0.2452, 0.0012], ["W", "4a", 0.0045, 0.4516, 0.0019], ["Cl", "4a", 0.1123, 0.1524, 0.8833], ["Cl", "4a", 0.1165, 0.3452, 0.8838], ["Cl", "4a", 0.1359, 0.0466, 0.3784], ["Cl", "4a", 0.1365, 0.4533, 0.3837], ["Cl", "4a", 0.1605, 0.2486, 0.388], ["Cl", "4a", 0.3468, 0.2506, 0.1142], ["Cl", "4a", 0.3669, 0.045, 0.1197], ["Cl", "4a", 0.3739, 0.4533, 0.1253], ["Cl", "4a", 0.3921, 0.1549, 0.6192], ["Cl", "4a", 0.3931, 0.3473, 0.619]], "relaxed_in": "r²SCAN+U+rVV10 (U = 2.3 eV on Co and 3 eV on W)", "starting_structure": "a calculated one from the Materials Project"}, "ground_state": {"method": "r²SCAN+U+rVV10", "program": "dft", "energy_above_hull_meV_per_atom": 18, "magnetic_order": "ferrimagnetic", "kind_of_order_is_decided_in_this_method": false}, "notes_on_the_results": {"notes": ["Light that passes straight through the layers has indices of 2.080 and 2.811, which differ by 0.731.", "For a field straight across the layers the static permittivity is 4.43. Of the 2.10 that the ions add to the mean permittivity, 0.27 comes from the vibration at 97 cm⁻¹ (kinetic energy 65% Cl, 22% Co and 13% W), 0.22 from that at 110 cm⁻¹ (44% Cl, 29% W and 28% Co) and 0.17 from that at 363 cm⁻¹ (79% Cl and 21% W). The polar vibrations' mean frequency, weighted by what each adds and taken over inverse squares, is 151 cm⁻¹. That leaves out those under 94 cm⁻¹, which together add only 0.07.", "The lowest optical vibration's kinetic energy is 49% W and 43% Cl, and the highest one's 100% Cl.", "Where the gap without exact exchange is narrow or closed, as it is here, HSE06's electronic permittivity can be far off.", "For comparison, the crystal was relaxed again and calculated wholly in PBEsol, with a U of 3.32 eV on Co and 6.2 eV on W, without dispersion forces. Its volume there is 8.8% larger, and its space group is C2/c. Its gap on the k-mesh is then 0.95 eV. That gives a mean electronic permittivity of 3.70 and a static one of 5.26, with the lowest vibration at 8 cm⁻¹. That relaxation, and any run in PBEsol with phonons or Berry phases, count in this record's times, but not in its values.", "The remaining notes are on the crystal's structure and ground state.", "The crystal's relaxation moved far from the starting structure.", "The crystal's structure is within 0.1 Å of space group C2/c.", "The crystal's relaxation began in space group C2/c with 26 atoms in the primitive cell, and didn't keep that symmetry.", "The magnetic order is undecided, since the lowest states are too close to rank with confidence.", "A U works against bonds between atoms of Mo or W, and favours moments in their place. In this crystal, atoms of Mo or W have moments, and their polyhedra share edges or faces. Not all such neighbours really bond. But if these do, their moments, their couplings and the gap may be false, and a form with shorter bonds may be more stable.", "The gap in r²SCAN+U+rVV10 may be too narrow, but a U on Mo or W can also open a gap in a crystal that is really a metal."]}, "run_times": {"this_property": ["r²SCAN+U+rVV10 finite-difference Γ-point phonons with their ground state (26 atoms, 72 k-points, spin-polarised): 1.8 h on 16 vCPUs (AMD EPYC).", "r²SCAN+U+rVV10 single point with Berry-phase polarisation, 79 runs (26 atoms, 144 k-points, spin-polarised): 1.7 to 7.3 min each on 16 vCPUs, summing to 5.3 h.", "HSE06 single point (26 atoms, 16 k-points, spin-polarised): 39 min on 16 vCPUs (Intel Xeon).", "HSE06 DFPT permittivity and Born charges with their ground state (26 atoms, 16 k-points, further k-points of its own for the field's response, spin-polarised): 35 min on 32 vCPUs (AMD EPYC).", "PBEsol+U single point, 2 runs (26 atoms, 16 k-points, spin-polarised): 46 to 72 s each on 4 vCPUs.", "PBEsol+U single point (26 atoms, 96 k-points, spin-polarised): 68 s on 16 vCPUs (Intel Xeon).", "PBEsol+U search for the lowest filling of the orbitals (26 atoms, 5 k-points, spin-polarised, light settings): 8.4 min on 4 vCPUs (Intel Xeon).", "PBEsol+U relaxation, 3 runs (26 atoms, spin-polarised): from 33 s (72 k-points, 2 steps) to 3.6 min (45 k-points, 14 steps) on 16 vCPUs, summing to 4.8 min.", "PBEsol+U single point with band energies, 2 runs (26 atoms, 72 k-points, spin-polarised): 43 s (bands at 91 k-points) and 60 s (bands at 49 k-points) on 16 vCPUs.", "PBEsol+U DFPT Γ-point phonons, permittivity and Born charges with their ground state (26 atoms, 45 k-points, 96-point k-mesh for the field's response in a reduced basis, spin-polarised): 1.8 h on 32 vCPUs (Intel Xeon).", "Together these used 201 vCPU-hours."]}}